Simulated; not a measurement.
{"formula": "La3Cu8Ga3", "space_group": "C2/m", "property": "Bader charges", "method": {"name": "r²SCAN, with Bader's analysis of the density", "program": "our DFT code", "known_error": "In our tests on over 100 crystals, our DFT code's and VASP's mean charges of an element differed by 0.01 e in the median, and by about 0.3 e at most, in perchlorates, where our DFT code's match a calculation with all the electrons."}, "notes": ["Sites are numbered by element in the order of the structure's list, and are given only where an element's atoms differ by 0.05 e or more.", "A Bader charge is not an oxidation state: in a salt it's usually smaller, and in an alloy it also counts how the atoms share the space.", "Our own script averages the atoms' charges, and gives any maximum of the density on a bond between two like atoms of a non-metal or metalloid to those atoms.", "Electrons between the atoms, as in an electride, count as an atom's unless the density has a maximum there."], "structure": {"cell": {"a": 15.488, "b": 4.223, "c": 9.034, "beta": 122.55}, "sites": [["La", "2a", 0, 0, 0], ["La", "4i", 0.3035, 0, 0.3421], ["Cu", "4i", 0.1009, 0, 0.3683], ["Cu", "4i", 0.1248, 0, 0.8285], ["Cu", "4i", 0.3575, 0, 0.7331], ["Cu", "4i", 0.4885, 0, 0.2886], ["Ga", "2c", 0, 0, 0.5], ["Ga", "4i", 0.3199, 0, 0.986]], "relaxed_in": "r²SCAN", "starting_structure": "a calculated one from the Alexandria database"}, "values": {"mean_charges_e": {"La": 1.46, "Cu": -0.45, "Ga": -0.25}, "charges_of_unlike_sites_e": {"Cu1": -0.52, "Cu2": -0.47, "Cu3": -0.57, "Cu4": -0.26}, "mean_basin_volumes_Å3": {"La": 21.6, "Cu": 16.2, "Ga": 18.3}}, "ground_state": {"method": "r²SCAN", "program": "our DFT code", "energy_above_hull_meV_per_atom": 44, "magnetic_order": "none"}, "run_times": {"this_property": ["Our DFT code, r²SCAN single point with Bader charges (14 atoms, 400 k-points): 76 s on 16 vCPUs (Intel Xeon)."]}}